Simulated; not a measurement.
{"formula": "PbHgMn2Cl8", "space_group": "P2/m", "property": "magnetic ground state among collinear orders", "method": {"name": "r²SCAN+U+rVV10 (U = 1.7 eV on Mn)", "program": "dft", "known_error": "On oxides and halides with a U in our tests, it told rightly whether a magnet has a net moment or is an antiferromagnet in 158 of 184, missed measured ordered moments by 0.3 μB on average, and gave an order to 10 of 11 that really have none. Its competing phases and elements may have used any of our builds. Put on one zero, their energies agreed within 0.13 meV per atom in nine of ten, but about one magnetic run in fifty ended in another state."}, "notes": ["The moments are spins alone, and a site's is that within a sphere whose radius is about 0.4 of its atom's shortest bond.", "A label such as Cl1 counts that element's sites, in the structure's order.", "The values with spin–orbit coupling rest on a further run, with no atom moved and the spins started along c. All the others leave it out.", "In our tests on five chlorides and bromides, the gap in r²SCAN with a U was up to 1.5 eV too narrow."], "caution": "Some of these results are doubtful; see the notes after them.", "values": {"magnetic_order": "antiferromagnetic", "kind_of_order_is_decided_in_this_method": true, "net_moment_μB_per_formula_unit": 0.0, "site_moments_μB": {"Mn": [4.5, -4.5], "Cl1": [0.04, -0.04], "Cl2": [0.04, -0.04]}, "with_spin_orbit": {"sizes_of_spin_moments_μB": {"Mn": 4.5}}, "without_it_on_the_same_k_points": {"sizes_of_spin_moments_μB": {"Mn": 4.5}}, "list_of_orders": [{"order": "the ground state's order (spins opposed in none of the Mn–Mn pairs at 3.78 Å, none at 4.02 Å, all at 6.05 Å and all at 6.39 Å)", "energy_meV_per_magnetic_atom": -2.7}, {"order": "spins opposed in none of the Mn–Mn pairs at 3.78 Å, all at 4.02 Å, all at 6.05 Å and all at 6.39 Å", "energy_meV_per_magnetic_atom": -2.5}, {"order": "spins opposed in none of the Mn–Mn pairs at 3.78 Å, none at 4.02 Å, none at 6.05 Å and all at 6.39 Å", "energy_meV_per_magnetic_atom": -2.5}, {"order": "spins opposed in none of the Mn–Mn pairs at 3.78 Å, none at 4.02 Å, all at 6.05 Å and none at 6.39 Å", "energy_meV_per_magnetic_atom": -2.4}, {"order": "spins opposed in all of the Mn–Mn pairs at 3.78 Å, none at 4.02 Å, all at 6.05 Å and none at 6.39 Å", "energy_meV_per_magnetic_atom": -2.4}, {"order": "parallel spins", "energy_meV_per_magnetic_atom": 0}]}, "structure": {"cell": {"a": 6.049, "b": 7.802, "c": 6.39, "beta": 90.6}, "sites": [["Pb", "1a", 0, 0, 0], ["Hg", "1b", 0, 0.5, 0], ["Mn", "2l", 0.5, 0.2577, 0.5], ["Cl", "2m", 0.277, 0, 0.6361], ["Cl", "2n", 0.2649, 0.5, 0.6473], ["Cl", "4o", 0.2646, 0.2671, 0.1689]], "relaxed_in": "r²SCAN+U+rVV10 (U = 1.7 eV on Mn)", "starting_structure": "a calculated one from the Alexandria database"}, "ground_state": {"method": "r²SCAN+U+rVV10", "program": "dft", "energy_above_hull_meV_per_atom": 56}, "notes_on_the_results": {"notes": ["By their coarse meshes of k-points, the list's energies can be several meV off.", "Spins are parallel out to 4.02 Å, and opposed in all of the Mn–Mn pairs at 6.05 Å and in all at 6.39 Å. The spins form alternating (1 0 −1) layers, 4.4 Å apart.", "This is the lowest state found from 16 collinear starts. The list's distances and energies, per Mn, are from rougher runs with fewer k-points, on the structure relaxed from parallel spins. With the full k-points, and relaxed only where that promised a gain, this state lies 2.7 meV per Mn below parallel spins. Relaxing this order promised next to no gain, so its structure is the one to which the parallel start relaxed. The list leaves out further states, from −2.0 up."]}}